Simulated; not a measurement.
{"formula": "Ba2ZnB6O12", "space_group": "P-1", "property": "Seebeck coefficient against doping and temperature", "of": {"carriers": "electrons"}, "method": {"name": "Boltzmann equation at a constant relaxation time, on HSE06's bands with spin–orbit coupling, as our own script fitted them to its levels and r²SCAN's", "program": "The DFT code and BoltzTraP2 26.3.1", "known_error": "In our only tests with gaps over 1 eV in r²SCAN, on three oxides and TiCoSb, whose gaps reach 2.2 eV, it fell short of all 14 measured coefficients, typically by a third. Our checks add no k-points between the lines that a note describes, so a value can occasionally be off by several times what they show, above all where many bands cross near an edge, as in a supercell."}, "notes": ["Each mass is that of one parabolic band with as many electrons and the same conductivity or Seebeck coefficient.", "The values without an axis are for grains of all orientations side by side. In so low a symmetry the axes are the conductivity's principal ones, which are found anew at each doping and temperature.", "While one sign of carrier conducts, the coefficient depends on how the relaxation time changes with energy, and not on its length. The second set of values has scattering in proportion to the density of states, which in doped crystals missed measurements by more, nearly always falling short, and sometimes had the wrong sign.", "The highest power factor is sought among the dopings of 10¹⁷ to 10²¹ per cm³ that give the coefficient the carriers' own sign, and leave the Fermi level within 0.5 eV of the gap.", "Doping only moves the Fermi level in the static crystal's bands, which is crude at 10²¹ per cm³. Phonon drag and polarons are left out, and whether the crystal can be so doped or so heated isn't calculated.", "The remaining notes are on the crystal's structure and ground state.", "The gap in r²SCAN is typically 20 to 30% too narrow, by our tests."], "structure": {"cell": {"a": 7.163, "b": 7.203, "c": 11.794, "alpha": 96.45, "beta": 94.33, "gamma": 119.74}, "sites": [["Ba", "2i", 0.1544, 0.3182, 0.4467], ["Ba", "2i", 0.2364, 0.4192, 0.7915], ["Zn", "2i", 0.3927, 0.8626, 0.086], ["B", "2i", 0.1226, 0.0488, 0.132], ["B", "2i", 0.1338, 0.8232, 0.8811], ["B", "2i", 0.2498, 0.4292, 0.1238], ["B", "2i", 0.2501, 0.9204, 0.3753], ["B", "2i", 0.3615, 0.8275, 0.6299], ["B", "2i", 0.4957, 0.2167, 0.6308], ["O", "2i", 0.0387, 0.3879, 0.1279], ["O", "2i", 0.0537, 0.8904, 0.3813], ["O", "2i", 0.0888, 0.9861, 0.8679], ["O", "2i", 0.1477, 0.8778, 0.1267], ["O", "2i", 0.1948, 0.6301, 0.6276], ["O", "2i", 0.2894, 0.2601, 0.1345], ["O", "2i", 0.2943, 0.7512, 0.3713], ["O", "2i", 0.3303, 0.0062, 0.6373], ["O", "2i", 0.3374, 0.86, 0.9054], ["O", "2i", 0.4127, 0.6174, 0.1072], ["O", "2i", 0.4266, 0.1296, 0.3756], ["O", "2i", 0.4612, 0.3799, 0.6265]], "relaxed_in": "r²SCAN", "starting_structure": "a measured one from the Crystallography Open Database"}, "values": {"net_doping_per_cm3": [1e+18, 1e+19, 1e+20, 1e+21], "seebeck_coefficient_microvolt_per_K": {"300 K": [-432, -239, -83, -14], "600 K": [-522, -325, -144, -27], "900 K": [-572, -374, -185, -39]}, "seebeck_coefficient_with_scattering_by_density_of_states_microvolt_per_K": {"300 K": [-384, -194, -52, -7], "600 K": [-470, -275, -99, -11], "900 K": [-519, -322, -136, -14]}, "seebeck_coefficient_by_axis_microvolt_per_K": {"best conducting": {"300 K": [-430, -237, -79, -18], "600 K": [-512, -316, -130, -36], "900 K": [-553, -355, -197, -51]}, "second": {"300 K": [-433, -240, -86, -18], "600 K": [-527, -331, -152, -35], "900 K": [-582, -385, -183, -46]}, "third": {"300 K": [-433, -240, -86, 8], "600 K": [-527, -330, -152, 12], "900 K": [-582, -385, -176, 8]}}, "conductivity_over_relaxation_time_1e18_per_ohm_m_s": {"300 K": [0.044, 0.44, 4.1, 23], "600 K": [0.041, 0.41, 3.9, 23], "900 K": [0.038, 0.38, 3.6, 22]}, "conductivity_over_relaxation_time_by_axis_1e18_per_ohm_m_s": {"best conducting": {"300 K": [0.051, 0.5, 4.6, 30], "600 K": [0.046, 0.46, 4.1, 29], "900 K": [0.04, 0.39, 3.6, 28]}, "second": {"300 K": [0.041, 0.41, 3.9, 29], "600 K": [0.039, 0.39, 3.8, 28], "900 K": [0.037, 0.37, 3.6, 27]}, "third": {"300 K": [0.04, 0.4, 3.8, 11], "600 K": [0.039, 0.38, 3.7, 11], "900 K": [0.037, 0.36, 3.5, 11]}}, "fermi_level_above_the_conduction_band_bottom_eV": {"300 K": [-0.06, 0.0, 0.12, 0.47], "600 K": [-0.19, -0.06, 0.09, 0.47], "900 K": [-0.33, -0.15, 0.06, 0.46]}, "conductivity_mass_in_electron_masses": {"300 K": [0.64, 0.64, 0.69, 1.2], "600 K": [0.68, 0.69, 0.73, 1.2], "900 K": [0.75, 0.75, 0.79, 1.3]}, "seebeck_mass_in_electron_masses": {"300 K": [0.62, 0.62, 0.63, 0.46], "600 K": [0.62, 0.62, 0.62, 0.46], "900 K": [0.61, 0.61, 0.61, 0.44]}, "highest_power_factor_over_relaxation_time_1e10_W_per_m_K2_s": {"300 K": 3.2, "600 K": 8.0, "900 K": 12}, "doping_at_that_power_factor_per_cm3": {"300 K": 4e+19, "600 K": 9e+19, "900 K": 1e+20}, "seebeck_coefficient_at_that_power_factor_microvolt_per_K": {"300 K": -137, "600 K": -149, "900 K": -162}, "gap_of_these_bands_eV": 6.03}, "ground_state": {"method": "r²SCAN", "program": "dft", "energy_above_hull_meV_per_atom": 11, "magnetic_order": "none"}, "notes_on_the_results": {"notes": ["The bands are r²SCAN's, corrected by a fit to HSE06's own levels at 37 k-points. Near the edges the fit misses a point that is left out of it by about 4 meV, on average.", "The bands have a gap of 6.03 eV, against a gap of 4.84 eV in r²SCAN with spin–orbit coupling.", "Within 0.3 eV of their bottom, the conduction bands have minima at Γ (one valley).", "The sums count the calculated bands' states within 1.2 eV of the band edges, with BoltzTraP2's limit on the Fermi function's argument (fd._FD_XMAX) set to 60. For the second set, our script finds the mean squared velocity at each energy in bins of 0.005 meV, on up to eight randomly shifted k-meshes.", "BoltzTraP2 interpolated the bands from 626 k-points that symmetry leaves distinct, and misses further points near the edges by about 1 meV. The crystal's lattice planes lie up to 11.6 Å apart, so each k-point near a band edge was put on a line of 12 across the zone, at right angles to those planes. As a check, the sums were repeated with lines of half as many, and with a Fourier series that is smoother from one line to the next, each time with other random shifts. That changes the given tables of Seebeck coefficients and conductivities by 1% or less, with a coefficient's size taken as at least 86 μV/K and at most 500."]}, "run_times": {"this_property": ["r²SCAN+SOC single point with band energies, 8 runs (42 atoms, 24 k-points): from 32 s (bands at 7 k-points) to 1.8 min (bands at 54 k-points) on 16 vCPUs (AMD EPYC), summing to 9.4 min.", "Gaussian-process model of a hybrid's correction to the bands, 3 runs: 2 s each on 4 vCPUs (AMD EPYC), summing to 6 s.", "HSE06+SOC single point with band energies, 5 runs (42 atoms, 12 k-points, bands at 6 k-points, light settings): 1.9 to 2.4 min each on 32 vCPUs (AMD EPYC), summing to 11 min.", "r²SCAN+SOC single point with band energies, 6 runs (42 atoms, 24 k-points): from 2.6 min (bands at 66 k-points) to 5.5 min (bands at 67 k-points) on 16 vCPUs (Intel Xeon), summing to 25 min.", "BoltzTraP2, band interpolation and Boltzmann transport, 3 runs (42 atoms, 15 bands): from 21 s (335 irreducible k-points) to 24 s (626 irreducible k-points) on 4 vCPUs (Intel Xeon), summing to 67 s.", "BoltzTraP2, band interpolation and search for valleys (42 atoms, 15 bands, 235 irreducible k-points): 4 s on 4 vCPUs (Intel Xeon).", "Together these used 15 vCPU-hours."]}}